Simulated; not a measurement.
{"formula": "YRhAl", "space_group": "Pnma", "property": "orbital make-up of the electronic states", "method": {"name": "r²SCAN, with Löwdin's projections of the states", "program": "our DFT code", "known_error": "In our tests on 61 crystals, our DFT code and VASP agreed within 0.05 eV on a centre and 1 point on a share nine times in ten, but another choice of orbitals often changes a share by 10 to 60% of itself, and typically moves a centre by 0.1 eV, or by 0.3 for an early metal's d and 0.7 for a metal's p."}, "notes": ["Our DFT code projects the states on free atoms' orbitals, made orthogonal by Löwdin's method, and our own script averages over energy, so counts and shares are approximate.", "A shell's centre is the mean energy of the middle 80% of its filled states, over all its element's atoms, and its marks are the means around their 10% and 90% points. Its count includes its share of the bonds, so a formally empty shell has one too.", "Energies are from the Fermi level, and states are counted down to −12 eV, or −17 for Y 4d and Al 3p. A shell may have gaps between its marks, so its centre is a mean and needn't be a level. Weight in a distant band can pull a mark far out, and the centre too.", "Densities of states are of both spins, and are converged to about 5%, except beside narrow peaks and in dips. Those at the Fermi level are averaged over about 0.1 eV, so beside a steep edge they take in its tail.", "The rest of the states lies in shells that aren't named, such as most elements' outer s, or in no orbital, as between the atoms. Most metals' empty p shells aren't projected on, so their neighbours' counts and shares take in part of that weight.", "The d shell of Y is wide enough to take in part of the neighbours' states, so its weight in the filled states and at the Fermi level can be too high."], "caution": "The crystal's structure or ground state is in some doubt; see the notes after the results.", "values": {"filled_shells": {"Y 4d": {"electrons_per_atom": 2.0, "centre_eV": -2.42, "lower_mark_eV": -5.1, "upper_mark_eV": -0.3}, "Rh 4d": {"electrons_per_atom": 8.5, "centre_eV": -2.6, "lower_mark_eV": -3.8, "upper_mark_eV": -1.5}, "Al 3p": {"electrons_per_atom": 2.1, "centre_eV": -2.8, "lower_mark_eV": -5.3, "upper_mark_eV": -0.4}}, "states_at_the_fermi_level_per_eV_per_atom": 0.55, "mean_states_per_eV_per_atom_in_ranges_from_the_fermi_level": {"−1.5 to 0 eV": 0.52, "−0.3 to 0 eV": 0.6, "0 to 0.3 eV": 0.47, "0 to 1.5 eV": 0.55}, "shares_at_the_fermi_level_percent": {"Y 4d": 39, "Al 3p": 29, "Rh 4d": 21, "the rest": 11}, "states_at_the_fermi_level_per_eV_per_atom_of_its_element": {"Y 4d": 0.64, "Rh 4d": 0.35, "Al 3p": 0.48}}, "structure": {"cell": {"a": 6.853, "b": 4.214, "c": 7.92}, "sites": [["Y", "4c", 0.0353, 0.25, 0.1802], ["Rh", "4c", 0.2675, 0.25, 0.8802], ["Al", "4c", 0.1366, 0.25, 0.5602]], "relaxed_in": "r²SCAN", "starting_structure": "a calculated one from the Alexandria database"}, "ground_state": {"method": "r²SCAN", "program": "our DFT code", "energy_above_hull_meV_per_atom": 0, "magnetic_order": "none"}, "notes_on_the_results": {"notes": ["Within 1.5 eV of the Fermi level the density of states, per eV and atom and averaged over about 0.1 eV, is highest (0.82) at +0.90 eV. Within 1.5 eV of the Fermi level it is lowest (0.37) at −0.90 eV.", "The remaining notes are on the crystal's structure and ground state.", "Learned potentials relaxed some other structures of this formula and put them higher, and DFT didn't calculate them, so one may still be lower."]}, "run_times": {"this_property": ["Our DFT code, r²SCAN single point with density of states (12 atoms, 225 k-points, 1,440-point k-mesh for the density of states): 21 s on 16 vCPUs (AMD EPYC)."]}}